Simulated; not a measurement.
{"formula": "Si", "space_group": "Fd-3m", "property": "point defect", "of": {"defect": "interstitial Cl"}, "method": {"name": "HSE06 supercell at one k-point, with the atoms relaxed from where r²SCAN left them after a search in PBEsol, and corrected for its size, with r²SCAN's changes of energy in a larger supercell of 128 atoms", "program": "VASP 6.6.1, with our DFT code for the band gap and the permittivities, and pydefect 0.10.1 for the correction", "known_error": "This sort of defect wasn't checked systematically, but donors' levels deeper than 0.1 eV were 0.3 eV from measured ones on average, and anion vacancies' 0.5 eV; those tests had no larger supercell and no relaxation in the hybrid. This method failed a later check on impurities of many sorts, though it would have passed without the cases in Ge. It missed 11 of 52 measured levels, and we allowed at most a fifth. With each missed one put at a band edge, it was off by 17% of the gap on average, and a guess of mid-gap by 24%. That leaves out 54 more, which it hadn't settled or hadn't been run for. Of the 33 in hosts other than Ge it missed 2, and was off by 9%, against that guess's 24%."}, "notes": ["Charges from +1 to −1 were calculated, in a supercell of 54 atoms whose images lie 11.5 Å apart. There, at one mean-value k-point, away from Γ, VASP relaxed nine defect structures with PBEsol, and then, with r²SCAN, the best at each charge that the defect held. A relaxation stops, often at its first step in the second functional, once it is predicted to gain under 4 meV more in the first or 8 meV in the second, and that gain is counted. One that runs out of steps may have up to 50 meV left. The size correction (after Kumagai and Oba) uses a static permittivity of 11.7.", "Only its likeliest places were calculated, so a lower one may have been missed. Only the nearest neighbours are listed, so longer bonds may be left out.", "A shallow level's depth isn't the hybrid's own, since the model takes its mass and permittivity from the study in r²SCAN."], "caution": "Some of these results are doubtful; see the notes after them.", "values": {"host_band_gap_eV": 1.15, "stable_charges": [1, 0], "transition_levels": [{"charges": "+1/0", "above_valence_band_eV": 1.12, "below_conduction_band_eV": 0.03, "kind": "shallow donor"}]}, "structure": {"origin_choice": 2, "cell": {"a": 5.444}, "sites": [["Si", "8a", 0.125, 0.125, 0.125]], "relaxed_in": "r²SCAN", "starting_structure": "a measured one from the Crystallography Open Database"}, "ground_state": {"method": "r²SCAN", "program": "our DFT code", "energy_above_hull_meV_per_atom": 0, "magnetic_order": "none"}, "notes_on_the_results": {"notes": ["VASP then relaxed the perfect cell and four of the defect's structures in HSE06, on the same lattice. The perfect cell's atoms hardly moved. The valence-band top is the perfect cell's highest level, moved by r²SCAN's step from its k-point to the true top, and the gap of 1.1 eV is HSE06's by our DFT code.", "With r²SCAN, VASP also relaxed the states that are stable or nearly so in a larger supercell, of 128 atoms whose images lie 15.4 Å apart, and corrected them likewise. That changed their energies by +0.11 eV at +1. HSE06 wasn't run in that cell, and its energies at those charges are given the same changes.", "As the Fermi level rises through the gap, the defect's charge goes from +1 to 0. (+1/0) is shallow: no deeper state of its electron was found, and a hydrogen-like model with a calculated band mass of 0.28 free-electron masses binds it by roughly 0.028 eV. No negative state was found to be stable in the gap (though the crossing (+1/−1) lies only 0.45 eV inside the conduction band).", "Counting from the valence-band top, the study from r²SCAN's energies, in the same gap, has (+1/0) shallow, about 0.028 eV from the conduction-band bottom by a hydrogen-like model.", "At a charge of +1, it has 2 Si at 2.10 to 2.18 Å, and 2 Si atoms have moved 0.7 to 0.8 Å away from it.", "The defect's own relaxation in HSE06 gained 0.01 eV at +1, 0.02 eV at 0 and 0.00 eV at −1.", "These further numbers aren't settled. Another state at a charge of 0 isn't counted, since some of the charge is in a band. If it is counted, then by HSE06's own states, at +1, 0 and −1, (+1/0) lies 0.18 eV inside the conduction band. The energy of so spread an electron depends on the cell. At its one k-point, the perfect crystal's lowest empty level lies 0.52 eV above the conduction-band bottom, and the electron gains up to 0.12 eV by exchange with itself.", "The functionals r²SCAN, HSE06 and DD-RSH-CAM agree that this defect can turn positive (a donor level), and that it is stable at a charge of +1 and 0. A level counts here however deep it is, and needn't dope the crystal. The one level that can be compared is (+1/0): r²SCAN, HSE06 and DD-RSH-CAM make it shallow by the same hydrogen-like model, and differ by 1% of the gap. These results aren't independent: each hybrid starts from r²SCAN's structures and spins and tries no other charge, and r²SCAN takes HSE06's band edges.", "Across a series of dopants between the atoms in this crystal, r²SCAN, HSE06 and DD-RSH-CAM mostly agree on the trend of the levels that all three give as values. Among 7 dopants, 17 pairs of those levels have the same charges and lie at least 5% of the gap apart in some functional, and all three put 15 of these pairs in the same order. That leaves out any level that one of them doesn't settle, on which they may agree less. On whether a dopant can turn positive, negative, both or neither anywhere in the gap, they agree for 14 of the 14 whose stable charges all three give.", "The remaining notes are on the crystal's structure and ground state.", "At its size, the gap in r²SCAN is typically 20 to 40% too narrow, by our tests, and can be under half the real one."]}, "run_times": {"this_property": ["Our DFT code, r²SCAN single point (2 atoms, 6×6×6 k-mesh): 5 s on 4 vCPUs (Intel Xeon).", "Our DFT code, HSE06 single point with band energies (2 atoms, 7×7×7 k-mesh, bands at 3 k-points): 4 s on 16 vCPUs (Intel Xeon).", "Our DFT code, r²SCAN single point with band energies (2 atoms, 432 k-points, bands at 4 k-points): 5 s on 4 vCPUs (Intel Xeon).", "Our DFT code, r²SCAN DFPT Γ-point phonons, permittivity and Born charges with their ground state (2 atoms, 7×7×7 k-mesh, 12×12×12 k-mesh for the density and further k-points of its own for the field's response): 14 s on 4 vCPUs (Intel Xeon).", "pydefect, finite-size charge corrections, 12 runs: 1 to 3 s each on 4 vCPUs (AMD EPYC), summing to 33 s.", "Its runs, timed or not, include those on the perfect crystal, and the semilocal search for the defect's structures."]}}